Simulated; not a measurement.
{"formula": "LaYCu10", "space_group": "Pmmm", "property": "optical response and colour of a metal", "method": {"name": "r²SCAN", "program": "dft", "known_error": "In our tests on 21 metals, its reflectance near 633 nm missed the measured one by 4 percentage points in the median, but by 19 to 28 in copper, TiN and AuAl₂, and in an earlier test by 38 in VN."}, "notes": ["The spectrum is that of independent particles, without local fields or spin–orbit coupling. The free electrons' damping isn't calculated, but taken as 0.1 eV. The transitions between bands are smeared by 0.1 eV, and their lifetimes, which would smooth peaks and dips, are left out.", "A reflectance is a flat surface's at normal incidence, and the colour is that of its mirror reflection in daylight. They and ε are means over polarisations. The film is free-standing and has that mean ε, and the sunlight is AM1.5G. The sphere is far smaller than the wavelength, and a value for a range is a mean over photon energy.", "r²SCAN puts the filled d bands of Cu too high, so any transitions from them begin too low, in a true metal by some tenths of an eV. r²SCAN misplaces the f levels of La, so the transitions from or to them are unreliable.", "The lowest plasmon is taken as the first energy at which ε₁ rises through zero with an ε₂ under 2, or under 5 if that zero is sharp. The strongest peak of energy loss can lie far higher. Over 8 eV ε₁ often grazes zero, so the plasmon can be many eV wide, and another zero could have counted. Its energy hasn't been tested against measurement."], "structure": {"cell": {"a": 4.055, "b": 5.069, "c": 8.775}, "sites": [["La", "1a", 0, 0, 0], ["Y", "1g", 0, 0.5, 0.5], ["Cu", "1d", 0.5, 0, 0.5], ["Cu", "1f", 0.5, 0.5, 0], ["Cu", "2q", 0, 0, 0.3385], ["Cu", "2r", 0, 0.5, 0.1725], ["Cu", "4v", 0.5, 0.254, 0.2568]], "relaxed_in": "r²SCAN", "starting_structure": "a calculated one from the Alexandria database"}, "values": {"unscreened_plasma_energy_of_free_electrons_eV": 4.98, "least_unscreened_plasma_energy_over_polarisations_eV": 3.87, "polarisation_of_plasmon_and_onset": "along a", "lowest_plasmon_eV": 9.62, "interband_onset_eV": null, "reflectance_percent": {"450 nm": 48, "550 nm": 55, "633 nm": 64, "650 nm": 67}, "permittivity_at_633_nm": {"ε1": -7.3, "ε2": 8.9}, "interband_ε2": {"0.5 eV": 98, "0.75 eV": 62, "1 eV": 33, "1.25 eV": 20, "1.5 eV": 13, "2 eV": 8.7, "3 eV": 10, "5 eV": 6.7}, "plasmonic_quality_−ε1/ε2_at_633_nm": 0.82, "colour_CIELAB": {"L*": 79, "a*": 4, "b*": 7, "C*": 8}, "sunlight_absorbed_by_an_opaque_piece_percent": 31, "daylight_through_a_10_nm_film_percent": 40, "width_of_hyperbolic_range_eV": 0.0, "absorption_of_a_small_sphere_in_water_um2_per_um3": {"400 to 700 nm": 25, "700 to 1350 nm": 3.7}, "mean_interband_ε2_from_800_to_2500_nm": 40}, "ground_state": {"method": "r²SCAN", "program": "dft", "energy_above_hull_meV_per_atom": 0, "magnetic_order": "none"}, "notes_on_the_results": {"notes": ["The free electrons' plasma energy is 4.98 eV (6.6 along a, 3.9 along b and 3.9 along c). The plasmon is given for light polarised along a, where the crystal conducts best. That polarisation's ε₁ first rises through zero at 3.95 eV, but with an ε₂ of 4.9 that is too damped to count as a plasmon. With such a loss a zero counts only if its width is under a fifth of its energy, and this one's width is 1.73 eV. The lowest zero that is sharp, or has little loss, is the plasmon at 9.62 eV.", "Up to 8 eV, the mean ε₂ of the transitions between bands has a local peak of 11 at 2.9 eV. For light polarised along a, the ε₂ of the transitions between bands is already over 1 at 0.3 eV, the lowest energy that is looked at, so no onset is given. A clear window, in which it stays under 1 just above the plasmon, is looked for only where the plasmon lies under 5 eV.", "At 633 nm, by axis, ε is −10 + 5.4i along a, −6.1 + 11i along b and −5.3 + 10i along c. Depending on the polarisation, it reflects 77% along a, 58% along b and 56% along c, a contrast of 21 points.", "The absorption of a small sphere of it in water has no strong, clear peak between 0.5 and 5 eV, but rises to 71 μm² per μm³ by 5 eV. The sphere's plasmon needs ε₁ near −3.5 and a small ε₂.", "From 3.96 eV to 4.59 eV, ε₁ is negative for one polarisation and positive for another. But to count as hyperbolic it has to be larger in size than ε₂ in both, and no such range is 0.05 eV wide. Within that stretch it comes nearest at 4.23 eV, where ε is 1.1 + 5.8i along a, −1.0 + 7.1i along b and −1.4 + 7.1i along c."]}, "run_times": {"this_property": ["r²SCAN single point with independent-particle optics (12 atoms, 336 k-points, 168-point k-mesh for the optics, 182 bands, k·p interpolation between the k-points): 2.7 min on 4 vCPUs (AMD EPYC)."]}}